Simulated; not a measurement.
{"formula": "Gd5Si3", "space_group": "P6_3/mcm", "property": "relaxed structure and ground state", "method": {"name": "optB86b-vdW", "program": "VASP 6.6.1", "in_general": "The crystal is relaxed with density functional theory in VASP, a plane-wave PAW code, using optB86b-vdW, a nonlocal van der Waals functional, with spin. DFT starts from a learned potential's guess (PET-MAD or PET-OMat) where that lies near the starting structure, and from the starting structure too where the guess goes far. A few collinear magnetic orders are tried wherever a moment survives, and the relaxation keeps the starting symmetry unless such an order lowers it. All this is at 0 K, for perfectly ordered crystals, without zero-point energy, spin–orbit coupling or a Hubbard U. VASP gives the energies, forces and stresses, and our own optimiser moves the atoms and the cell, with the stress corrected for the finite cutoff."}, "values": {"volume_Å3_per_atom": 24.98, "density_g_per_cm3": 7.23, "formation_energy_eV_per_atom": -0.689, "band_gap_eV": 0.0, "magnetic_order": "ferromagnetic", "net_spin_moment_μB_per_formula_unit": 36.97, "largest_atomic_spin_moment_μB": 7.11}, "structure": {"cell": {"a": 8.528, "c": 6.344}, "sites": [["Gd", "4d", "1/3", "2/3", 0], ["Gd", "6g", 0.2524, 0, 0.25], ["Si", "6g", 0.6099, 0, 0.25]], "relaxed_in": "optB86b-vdW", "starting_structure": "a measured one from the Crystallography Open Database", "before_relaxation": {"space_group": "P6_3/mcm", "cell": {"a": 8.513, "c": 6.421}, "sites": [["Gd", "4d", "1/3", "2/3", 0], ["Gd", "6g", 0.2424, 0, 0.25], ["Si", "6g", 0.6044, 0, 0.25]]}}, "measured": ["Measured at an unlisted temperature: a = 8.513 Å and c = 6.421 Å (Journal of Solid State Chemistry 177, 415, 2004; COD 1533596). The relaxed volume is 0.8% smaller. In the measured cell, the relaxed fractional coordinates put every atom within 0.09 Å of its measured place."], "notes_on_the_results": {"notes": ["Relaxed Gd₅Si₃: space group P6_3/mcm, 16 atoms in the primitive cell, 24.98 Å³ per atom, 7.23 g/cm³", "Neighbours: Gd1 has 6 Si at 3.07 Å and 8 Gd (2 at 3.17 and 6 at 3.61 Å). Gd2 has 5 Si (2 at 2.92, 1 at 3.05 and 2 at 3.38 Å) and 10 Gd (4 at 3.61, 2 at 3.73 and 4 at 3.83 Å). Si has 9 Gd at 2.92 to 3.38 Å. The shortest Si–Si distance is 3.68 Å.", "Formation energy: −0.689 eV per atom, from hcp Gd (space group P6_3/mmc, antiferromagnetic in optB86b-vdW, unlike the real metal) and Si (space group Fd-3m).", "Magnetism: ferromagnetic, with a net moment of 36.97 μB per formula unit (μ₀M = 2.157 T). The moments within atomic spheres, whose radii are about 0.4 of each atom's shortest bond and so grow with it, are Gd1 7.11, Gd2 7.09, Si −0.07 μB.", "This is the lowest state found from 11 collinear starts. On the structure relaxed from parallel spins, rougher runs with fewer k-points give the states these energies in meV per Gd, by the share of pairs that are opposed: parallel, 0; half of Gd1–Gd1 at 3.17 Å, 1/4 of Gd1–Gd2 at 3.61 Å and 2/3 of Gd2–Gd2 at 3.73 Å, +21; all of Gd1–Gd1 at 3.17 Å, half of Gd1–Gd2 at 3.61 Å and none of Gd2–Gd2 at 3.73 Å, +23. With the full k-points, the best other state lies 21 meV per Gd higher. The list leaves out further states, from +24 up.", "Band gap (optB86b-vdW): none, so it is a metal. The density of states at the Fermi level, averaged over about 0.1 eV, is 0.78 per eV per atom. Its spin polarisation is 9%, in favour of the majority spin."]}, "run_times": {"this_calculation": ["VASP, optB86b-vdW single point, 16 runs (spin-polarised): from 3.0 min (16 atoms, 3×3×3 k-mesh, light settings) to 2.8 h (32 atoms, 144 k-points) on 32 vCPUs, summing to 7.2 h.", "The learned potential PET-OMat, finite-difference Hessian to precondition DFT's relaxation, 2 runs: 9 s (16 atoms) and 14 s (32 atoms) on 4 vCPUs.", "VASP, optB86b-vdW relaxation (16 atoms, 80 k-points, spin-polarised, 5 steps): 29 min on 32 vCPUs (Intel Xeon).", "VASP, optB86b-vdW relaxation, unfinished (32 atoms, 24 k-points, spin-polarised): 10 h on 32 vCPUs (Intel Xeon).", "VASP, optB86b-vdW single point with band energies (16 atoms, 288 k-points, bands at 64 k-points, spin-polarised): 32 min on 32 vCPUs (Intel Xeon).", "Together these used 582 vCPU-hours."]}}